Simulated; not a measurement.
{"formula": "C13H20N2O5", "space_group": "C2/c", "property": "spin–orbit splittings at the band edges", "method": {"name": "r²SCAN with spin–orbit coupling", "program": "dft", "known_error": "In our tests on 11 semiconductors with no atom heavier than tellurium, r²SCAN's split-off energies were typically 5% under the measured ones (in Carrier and Wei, arXiv:cond-mat/0403409), while its gaps are usually too narrow, and its spin splittings have had only one test against measurement (Sakano et al., arXiv:1205.3005)."}, "notes": ["The bands, and so the gap, were made self-consistent with spin–orbit coupling, with no atom moved.", "The crystal has an inversion, which with time reversal keeps every level twofold, so no band's spins are split.", "Coordinates of k are in the reciprocal axes of the conventional cell.", "The remaining notes are on the crystal's structure and ground state.", "In a crystal of molecules, the gap in r²SCAN+rVV10 was typically 35 to 45% narrower than by G₀W₀ in our tests."], "values": {"r²SCAN_gap_without_the_coupling_eV": 3.31, "r²SCAN_gap_with_the_coupling_eV": 3.32, "valence_top_at": "near k = (0, 0.44, 0)", "conduction_bottom_at": "zone-boundary point k = (1, 0, 0)", "valence_spin_splitting_meV": 0, "valence_spin_splitting_coefficient_α_eV_Å": 0, "conduction_spin_splitting_meV": 0, "conduction_spin_splitting_coefficient_α_eV_Å": 0}, "structure": {"cell": {"a": 20.384, "b": 4.536, "c": 16.378, "beta": 117.99}, "sites": [["C", "4e", 0, 0.1289, 0.25], ["C", "8f", 0.0612, 0.2444, 0.0971], ["C", "8f", 0.1322, 0.1103, 0.3636], ["C", "8f", 0.1341, 0.2614, 0.4475], ["C", "8f", 0.1402, 0.2831, 0.1176], ["C", "8f", 0.1696, 0.0934, 0.0679], ["C", "8f", 0.186, 0.4812, 0.1774], ["H", "8f", 0.0233, 0.2703, 0.0235], ["H", "8f", 0.0574, 0.2518, 0.8003], ["H", "8f", 0.0467, 0.4026, 0.1361], ["H", "8f", 0.0514, 0.0223, 0.1151], ["H", "8f", 0.0922, 0.4342, 0.4267], ["H", "8f", 0.1461, 0.2766, 0.3257], ["H", "8f", 0.175, 0.0598, 0.8861], ["H", "8f", 0.1676, 0.3749, 0.7156], ["H", "8f", 0.1892, 0.3527, 0.4906], ["H", "8f", 0.2426, 0.5051, 0.1894], ["O", "4e", 0, 0.4044, 0.25], ["O", "8f", 0.1144, 0.0599, 0.5005], ["O", "8f", 0.2343, 0.0761, 0.0849], ["N", "8f", 0.0618, 0.0286, 0.8036]], "relaxed_in": "r²SCAN+rVV10", "starting_structure": "a measured one from the Crystallography Open Database"}, "ground_state": {"method": "r²SCAN+rVV10", "program": "dft", "energy_above_hull_meV_per_atom": 174, "magnetic_order": "none"}, "notes_on_the_results": {"notes": ["Without the coupling, neither edge is a threefold level that lies clear of the other bands, so no split-off energy is given.", "The remaining notes are on the crystal's structure and ground state.", "Its volume ends 6% smaller than in the measured structure from which it began. The calculation leaves out thermal and zero-point expansion."]}, "run_times": {"this_property": ["r²SCAN single point, 2 runs (80 atoms): 10 s (24 k-points) and 22 s (60 k-points) on 16 vCPUs (Intel Xeon).", "r²SCAN single point with band energies, 2 runs (80 atoms, 24 k-points, bands at 35 k-points): 12 to 29 s each on 16 vCPUs.", "r²SCAN+SOC single point with band energies (80 atoms, 24 k-points, with a search for the band edges over many further k-points): 41 s on 16 vCPUs (Intel Xeon).", "Together these used 30 vCPU-minutes."]}}